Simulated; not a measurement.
{"formula": "Sr3Ca3Ga4", "space_group": "Amm2", "property": "plasma frequency and Fermi velocity", "method": {"name": "r²SCAN", "program": "The DFT code and BoltzTraP2 26.3.1", "known_error": "In our tests on 28 metals, its plasma frequencies missed the measured ones by 13% in the median and were mostly too high, most of all in the magnets Fe and FeSn, at 1.7 and 2.6 times the measured."}, "notes": ["BoltzTraP2 interpolated the bands from 730 irreducible k-points. The sums over the Fermi surface are at 300 K, without spin–orbit coupling. The plasma frequency is Drude's, unscreened. All electrons are taken to have one mean free path λ, which isn't calculated. Correlations that make electrons heavier are left out.", "These are the figures of the magnetic order that is given, and can change much with that order."], "caution": "The crystal's structure or ground state is in some doubt; see the notes after the results.", "structure": {"cell": {"a": 4.814, "b": 11.668, "c": 11.278}, "sites": [["Sr", "2a", 0, 0, 0], ["Sr", "4d", 0, 0.174, 0.3297], ["Ca", "2a", 0, 0, 0.6558], ["Ca", "4e", 0.5, 0.2465, 0.5806], ["Ga", "2b", 0.5, 0, 0.2197], ["Ga", "2b", 0.5, 0, 0.4451], ["Ga", "4e", 0.5, 0.1066, 0.8231]], "relaxed_in": "r²SCAN", "starting_structure": "a calculated one from the Alexandria database"}, "values": {"plasma_frequency_eV": 2.56, "rms_fermi_velocity_1e5_m_per_s": 3.1, "resistivity_times_mean_free_path_1e-16_ohm_m2": 25.3, "lowest_plasma_frequency_eV": 2.09, "highest_plasma_frequency_eV": 2.94, "resistivity_times_mean_free_path_along_best_axis_1e-16_ohm_m2": 21.1, "resistivity_times_mean_free_path_along_worst_axis_1e-16_ohm_m2": 36.6, "spin_polarisation_of_current_percent": 9}, "ground_state": {"method": "r²SCAN", "program": "dft", "energy_above_hull_meV_per_atom": 69, "magnetic_order": "ferromagnetic", "kind_of_order_is_decided_in_this_method": false}, "notes_on_the_results": {"notes": ["The plasma frequency is 2.94 eV along a, 2.57 along c and 2.09 along b, with a root mean square of 2.56.", "The resistivity times λ is 21.1 × 10⁻¹⁶ Ω m² along a, 22.8 along c and 36.6 along b, with a harmonic mean of 25.3.", "The mean plasma frequency is 1.89 eV for the majority spin and 1.73 eV for the minority spin, which add in squares. In these sums the two spins have 0.43 and 0.39 states per eV and atom, with root-mean-square velocities of 3.16 and 3.03 × 10⁵ m/s. With one relaxation time, the current's spin polarisation is 9%, in favour of the majority spin.", "The remaining notes are on the crystal's structure and ground state.", "The magnetic order is undecided, since no order with opposed spins was tried. DFT often gives a metal weak moments that the real one lacks, so this one's may not be real."]}, "run_times": {"this_property": ["r²SCAN single point with band energies, 7 runs (10 atoms, 288 k-points, spin-polarised): from 63 s (bands at 52 k-points) to 2.0 min (bands at 730 k-points) on 16 vCPUs, summing to 11 min.", "BoltzTraP2, band interpolation and Boltzmann transport, 4 runs (10 atoms, 16 bands): from 4 s (52 irreducible k-points) to 6 s (730 irreducible k-points) on 4 vCPUs (AMD EPYC), summing to 19 s.", "Together these used 3.0 vCPU-hours."]}}